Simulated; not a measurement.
{"formula": "Y6Sb3PSe2", "space_group": "C2/m", "property": "orbital make-up of the electronic states", "method": {"name": "r²SCAN+rVV10, with Löwdin's projections of the states", "program": "our DFT code", "known_error": "In our tests on 61 crystals, our DFT code and VASP agreed within 0.05 eV on a centre and 1 point on a share nine times in ten, but another choice of orbitals often changes a share by 10 to 60% of itself, and typically moves a centre by 0.1 eV, or by 0.3 for an early metal's d and 0.7 for a metal's p."}, "notes": ["Our DFT code projects the states on free atoms' orbitals, made orthogonal by Löwdin's method, and our own script averages over energy, so counts and shares are approximate.", "A shell's centre is the mean energy of the middle 80% of its filled states, over all its element's atoms, and its marks are the means around their 10% and 90% points. Its count includes its share of the bonds, so a formally empty shell has one too.", "Energies are from the Fermi level, and states are counted down to −17 eV. A shell may have gaps between its marks, so its centre is a mean and needn't be a level. Weight in a distant band can pull a mark far out, and the centre too.", "Densities of states are of both spins, and are converged to about 5%, except beside narrow peaks and in dips. Those at the Fermi level are averaged over about 0.1 eV, so beside a steep edge they take in its tail.", "The rest of the states lies in shells that aren't named, such as most elements' outer s, or in no orbital, as between the atoms. Most metals' empty p shells aren't projected on, so their neighbours' counts and shares take in part of that weight.", "The d shell of Y is wide enough to take in part of the neighbours' states, so its weight in the filled states and at the Fermi level can be too high.", "These states are calculated without spin–orbit coupling, which would split Sb 5p and Se 4p."], "structure": {"cell": {"a": 18.358, "b": 4.201, "c": 8.431, "beta": 103.29}, "sites": [["Y", "4i", 0.1578, 0, 0.584], ["Y", "4i", 0.1673, 0, 0.0792], ["Y", "4i", 0.4998, 0, 0.2688], ["Sb", "2a", 0, 0, 0], ["Sb", "4i", 0.33, 0, 0.6656], ["P", "2c", 0, 0, 0.5], ["Se", "4i", 0.3333, 0, 0.1653]], "relaxed_in": "r²SCAN+rVV10", "starting_structure": "a calculated one from the Alexandria database"}, "values": {"filled_shells": {"Y 4d": {"electrons_per_atom": 2.0, "centre_eV": null, "lower_mark_eV": null, "upper_mark_eV": -0.7}, "Sb 5s": {"electrons_per_atom": 1.5, "centre_eV": -9.71, "lower_mark_eV": -10.1, "upper_mark_eV": -8.8}, "Sb 5p": {"electrons_per_atom": 3.9, "centre_eV": -2.77, "lower_mark_eV": -4.3, "upper_mark_eV": -1.7}, "P 3p": {"electrons_per_atom": 4.0, "centre_eV": -3.32, "lower_mark_eV": -4.3, "upper_mark_eV": -2.3}, "Se 4p": {"electrons_per_atom": 4.7, "centre_eV": -4.88, "lower_mark_eV": -5.7, "upper_mark_eV": -3.4}}, "states_at_the_fermi_level_per_eV_per_atom": 0.3, "mean_states_per_eV_per_atom_in_ranges_from_the_fermi_level": {"−1.5 to 0 eV": 0.16, "−0.3 to 0 eV": 0.26, "0 to 0.3 eV": 0.34, "0 to 1.5 eV": 0.5}, "shares_at_the_fermi_level_percent": {"Y 4d": 80, "Sb 5p": 8, "Se 4p": 3, "P 3p": 2, "the rest": 6}, "states_at_the_fermi_level_per_eV_per_atom_of_its_element": {"Y 4d": 0.49, "Sb 5s": 0.003, "Sb 5p": 0.1, "P 3p": 0.059, "Se 4p": 0.06}}, "ground_state": {"method": "r²SCAN+rVV10", "program": "our DFT code", "energy_above_hull_meV_per_atom": 35, "magnetic_order": "none"}, "notes_on_the_results": {"notes": ["Part of Y 4d lies far down, among the s bands, which pull its lower mark down to −8.7 eV, and can pull its centre too, which comes out at −3.39 eV, so neither is given as a value.", "Within 1.5 eV of the Fermi level the density of states, per eV and atom and averaged over about 0.1 eV, is highest (0.81) at the upper end of that range. Within 1.5 eV of the Fermi level it is lowest (0.096) at −1.05 eV."]}, "run_times": {"this_property": ["Our DFT code, r²SCAN+rVV10 single point with density of states (12 atoms, 405 k-points, 2,048-point k-mesh for the density of states): 1.7 min on 16 vCPUs (AMD EPYC)."]}}